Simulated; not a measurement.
{"formula": "CaMnO3", "space_group": "Pnma", "property": "magnetic ordering temperature, exchange couplings and magnons", "method": {"name": "r²SCAN+U (U = 1.7 eV on Mn) fit to collinear orders' energies, with a classical Monte Carlo", "program": "The DFT code and UppASD 6.0.2", "known_error": "On oxides and fluorides with a U it was mostly too low, and came within a quarter of the measured ordering temperature for 7 of 9 in our first test but only 1 of 11 in a second, where it gave 0.1 to 2 times the measured one, and it was far too high for a ferromagnetic iodide."}, "notes": ["The couplings are from the energies of collinear orders, with the relaxed crystal held. 20 runs were made, in cells of up to 40 atoms. The k-meshes have 27 to 54 points.", "The magnons are from linear spin-wave theory without anisotropy.", "The Curie–Weiss temperature is much rougher than an ordering temperature, and can have the wrong sign where couplings compete.", "A coupling's neighbours are the number of such pairs that an atom of its first site has, on average.", "With the same couplings, quantum spins S would have mean-field and Curie–Weiss temperatures (S + 1)/S times as large as these classical ones.", "With a U the couplings and magnons may still be too strong. Classical spins order too low, which can hide that in the temperature.", "The remaining notes are on the crystal's structure and ground state.", "In our tests on oxides, the gap in r²SCAN with a U missed measured ones by 0.5 eV on average, and was about as often too wide as too narrow.", "r²SCAN+U can choose the wrong magnetic order, or give one to a crystal that really has none."], "caution": "Some of these results are doubtful; see the notes after them.", "values": {"neel_temperature_K": 48, "mean_field_temperature_K": 71, "curie_weiss_temperature_K": -93, "model_keeps_the_order": true, "magnon_bandwidth_meV": 16, "fastest_magnon_speed_km_per_s": 5.7, "slowest_magnon_speed_km_per_s": 4.6, "mean_spins_with_what_they_induce_μB": {"Mn": 3.0}, "chief_couplings": [{"pair": "Mn–Mn", "distance_Å": 3.72, "neighbours": 2, "spins": "opposed", "J_meV": -4.58}, {"pair": "Mn–Mn", "distance_Å": 3.72, "neighbours": 4, "spins": "opposed", "J_meV": -3.04}, {"pair": "Mn–Mn", "distance_Å": 5.26, "neighbours": 10, "spins": "parallel", "J_meV": {"from": -0.7, "to": -0.5}}, {"pair": "Mn–Mn", "distance_Å": 5.28, "neighbours": 2, "spins": "parallel", "J_meV": -0.68}, {"pair": "Mn–Mn", "distance_Å": 7.44, "neighbours": 2, "spins": "parallel", "J_meV": 1.54}, {"pair": "Mn–Mn", "distance_Å": 7.44, "neighbours": 2, "spins": "parallel", "J_meV": 0.87}]}, "measured": ["The measured magnetic order is antiferromagnetic, in a G-type pattern, at low temperature (quoted by Günter et al., arXiv:1205.1623, 2012).", "The measured Néel temperature is 122 K (quoted by Günter et al., arXiv:1205.1623, 2012).", "A real order can be non-collinear, or repeat over a longer distance than any of the few arrangements that are calculated.", "Measured: Néel temperature 120 K (G-type order).", "Measured: Néel temperature 123 K (perovskite)."], "structure": {"cell": {"a": 5.282, "b": 7.432, "c": 5.248}, "sites": [["Ca", "4c", 0.0385, 0.25, 0.4927], ["Mn", "4a", 0, 0, 0], ["O", "4c", 0.4876, 0.25, 0.5697], ["O", "8d", 0.2121, 0.5362, 0.7111]], "relaxed_in": "r²SCAN+U (U = 1.7 eV on Mn)", "starting_structure": "a calculated one from the Materials Project"}, "ground_state": {"method": "r²SCAN+U", "program": "dft", "energy_above_hull_meV_per_atom": 12, "magnetic_order": "antiferromagnetic"}, "notes_on_the_results": {"notes": ["They are fitted to E = −Σ J e·e over pairs of unit vectors, so a positive J favours parallel spins. There are 10 couplings, out to 7.4 Å, which take in those of longer bonds. Of the couplings, 2 are too small to tell from none, and taken as none. The fit misses the energies by 0.30 meV per spin, where those energies span 21 meV per spin. So large a misfit could hide weak couplings that matter, so the results are rough.", "All of one atom's couplings add up to: Mn +18.5 meV. In such a sum each counts as positive where it favours this order. In the model, parallel spins lie 21 meV per spin above this order, with the structure held.", "In the model this order is stable against every small turn, so no spiral, canting or other order lies lower."]}, "run_times": {"this_property": ["r²SCAN+U single point, 4 runs (20 atoms, 54 k-points, spin-polarised): 16 to 41 s each on 4 vCPUs (AMD EPYC), summing to 95 s.", "r²SCAN+U single point, 16 runs (40 atoms, spin-polarised): from 11 s (3×3×3 k-mesh) to 70 s (45 k-points) on 16 vCPUs, summing to 7.2 min.", "UppASD, classical Heisenberg Monte Carlo temperature scan with the model's ground state and spin waves (4 spins and 44 couplings per cell, supercells of some thousands of spins): 16 s on 16 vCPUs (Intel Xeon).", "Together these used 2.1 vCPU-hours."]}}